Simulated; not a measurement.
{"formula": "C6H22CuN4O8", "space_group": "P-1", "property": "band gap", "method": {"name": "HSE06, without phonons or spin–orbit coupling", "program": "dft", "known_error": "In our tests on nine magnetic oxides of copper, HSE06's gap was always wider than the measured one, by 1.4 eV on average."}, "notes": ["The least direct gap is taken within one spin.", "Excitations within a partly filled d shell can absorb light far below this gap.", "Coordinates of k are in the reciprocal axes of the conventional cell.", "The remaining notes are on the crystal's structure and ground state.", "r²SCAN+rVV10 can choose the wrong magnetic order, or give one to a crystal that really has none."], "caution": "The crystal's structure or ground state is in some doubt; see the notes after the results.", "values": {"band_gap_eV": 4.0, "gap_type": "between opposite spins", "valence_top_at": "zone-boundary point k = (0.5, 0, 0)", "conduction_bottom_at": "zone-boundary point k = (0.5, 0, −0.5)", "least_direct_gap_eV": 4.87, "least_direct_gap_at": "zone-boundary point k = (0.5, 0, −0.5)", "sizes_of_the_largest_moments_within_atomic_spheres_μB": {"Cu": 0.7}}, "structure": {"cell": {"a": 6.385, "b": 7.252, "c": 7.682, "alpha": 111.48, "beta": 94, "gamma": 108.54}, "sites": [["N", "2i", 0.1351, 0.8785, 0.1572], ["N", "2i", 0.2838, 0.1125, 0.9132], ["H", "2i", 0.0129, 0.7194, 0.3368], ["H", "2i", 0.136, 0.9904, 0.6255], ["H", "2i", 0.1309, 0.4119, 0.906], ["H", "2i", 0.192, 0.329, 0.3953], ["H", "2i", 0.2097, 0.4577, 0.2698], ["H", "2i", 0.2308, 0.7945, 0.0949], ["H", "2i", 0.2393, 1.0052, 0.2783], ["H", "2i", 0.1856, 0.6648, 0.7021], ["H", "2i", 0.3536, -0.0022, 0.8753], ["H", "2i", 0.4007, 0.2494, 0.0168], ["H", "2i", 0.4161, 0.693, 0.6345], ["Cu", "1a", 0, 0, 0], ["C", "2i", 0.0491, 0.2563, 0.7862], ["C", "2i", 0.2199, 0.1474, 0.7442], ["C", "2i", 0.4202, 0.273, 0.6832], ["O", "2i", 0.1001, 0.3491, 0.3018], ["O", "2i", 0.3491, 0.7147, 0.7476], ["O", "2i", 0.3841, 0.2584, 0.5139], ["O", "2i", 0.3964, 0.6206, 0.1975]], "relaxed_in": "r²SCAN+rVV10", "starting_structure": "a measured one from the Crystallography Open Database"}, "ground_state": {"method": "r²SCAN+rVV10", "program": "dft", "energy_above_hull_meV_per_atom": 83, "band_gap_eV": 1.81, "magnetic_order": "ferromagnetic", "kind_of_order_is_decided_in_this_method": false}, "notes_on_the_results": {"notes": ["The valence top is in the majority spin, and the conduction bottom in the other.", "The remaining notes are on the crystal's structure and ground state.", "Its volume ends 6% smaller than in the measured structure from which it began. The calculation leaves out thermal and zero-point expansion.", "The magnetic order is undecided, since the lowest states are too close to rank with confidence."]}, "run_times": {"this_property": ["HSE06 single point with band energies (41 atoms, 36 k-points, bands at 6 k-points, spin-polarised): 65 s on 16 vCPUs (AMD EPYC)."]}}